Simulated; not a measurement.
{"formula": "Co3PdSe8", "space_group": "C2/m", "property": "orbital make-up of the electronic states", "method": {"name": "r²SCAN+rVV10, with Löwdin's projections of the states", "program": "our DFT code", "known_error": "In our tests on 61 crystals, our DFT code and VASP agreed within 0.05 eV on a centre and 1 point on a share nine times in ten, but another choice of orbitals often changes a share by 10 to 60% of itself, and typically moves a centre by 0.1 eV, or by 0.3 for an early metal's d and 0.7 for a metal's p."}, "notes": ["Our DFT code projects the states on free atoms' orbitals, made orthogonal by Löwdin's method, and our own script averages over energy, so counts and shares are approximate.", "A shell's centre is the mean energy of the middle 80% of its filled states, over all its element's atoms, and its marks are the means around their 10% and 90% points. Its count includes its share of the bonds, so a formally empty shell has one too.", "Energies are from the Fermi level, and states are counted down to −12 eV, or −17 for Se 4p. A shell may have gaps between its marks, so its centre is a mean and needn't be a level. Weight in a distant band can pull a mark far out, and the centre too.", "Densities of states are of both spins, and are converged to about 5%, except beside narrow peaks and in dips. Those at the Fermi level are averaged over about 0.1 eV, so beside a steep edge they take in its tail.", "The rest of the states lies in shells that aren't named, such as most elements' outer s, or in no orbital, as between the atoms. Most metals' empty p shells aren't projected on, so their neighbours' counts and shares take in part of that weight.", "These states are calculated without spin–orbit coupling, which would split Se 4p."], "structure": {"cell": {"a": 10.052, "b": 7.091, "c": 7.899, "beta": 128.91}, "sites": [["Co", "2a", 0, 0, 0], ["Co", "4f", 0.25, 0.25, 0.5], ["Pd", "2b", 0, 0.5, 0], ["Se", "4i", 0.0474, 0, 0.3364], ["Se", "4i", 0.4486, 0, 0.6473], ["Se", "8j", 0.2109, 0.2381, 0.1727]], "relaxed_in": "r²SCAN+rVV10", "starting_structure": "a calculated one from the Alexandria database"}, "values": {"filled_shells": {"Co 3d": {"electrons_per_atom": 7.7, "centre_eV": -1.64, "lower_mark_eV": -3.8, "upper_mark_eV": -0.5}, "Pd 4d": {"electrons_per_atom": 8.7, "centre_eV": -3.88, "lower_mark_eV": -5.7, "upper_mark_eV": -1.9}, "Se 4p": {"electrons_per_atom": 4.3, "centre_eV": -3.38, "lower_mark_eV": -5.8, "upper_mark_eV": -0.7}}, "states_at_the_fermi_level_per_eV_per_atom": 0.52, "mean_states_per_eV_per_atom_in_ranges_from_the_fermi_level": {"−1.5 to 0 eV": 1.17, "−0.3 to 0 eV": 0.7, "0 to 0.3 eV": 0.36, "0 to 1.5 eV": 0.33}, "shares_at_the_fermi_level_percent": {"Se 4p": 65, "Co 3d": 30, "Pd 4d": 2, "the rest": 3}, "states_at_the_fermi_level_per_eV_per_atom_of_its_element": {"Co 3d": 0.61, "Pd 4d": 0.11, "Se 4p": 0.5}}, "ground_state": {"method": "r²SCAN+rVV10", "program": "our DFT code", "energy_above_hull_meV_per_atom": 42, "magnetic_order": "none"}, "notes_on_the_results": {"notes": ["Within 1.5 eV of the Fermi level the density of states, per eV and atom and averaged over about 0.1 eV, is highest (2.07) at −1.00 eV. It stays above half of that from −1.33 to −0.53 eV. Within 1.5 eV of the Fermi level it is lowest (0.20) at +0.65 eV."]}, "run_times": {"this_property": ["Our DFT code, r²SCAN+rVV10 single point with density of states (12 atoms, 7×7×7 k-mesh, 13×13×13 k-mesh for the density of states): 2.3 min on 16 vCPUs (Intel Xeon)."]}}